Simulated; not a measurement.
{"series": "Au on C's site in 4H-SiC, at each charge, as a scatterer of heat", "what_changes": "the charge", "about": "These values are gathered from the members' own records, and the series may have further members that aren't given here. A pair of members is compared in the methods that have both. The methods disagree on it if two put it in opposite orders, each by more than any stated margin, and it's otherwise too close to tell if one is within that margin. Signs are counted likewise. A percentage is null where the mean size is within the margin. Agreement between methods doesn't show that they're right.", "quantities": [{"quantity": "the thermal resistivity that 1e20 defects per cm³ add at 300 K, in m K/kW", "methods_and_checks": ["Each value is from VASP's force constants in that method, our T-matrix for one defect, and phono3py's Boltzmann equation, with our own sum over the three lowest branches. HSE06 and PBEsol take part of their force constants from r²SCAN, so the three aren't independent. Scattering by free carriers is left out, and for dopants that give them the measured added resistivity is typically four times r²SCAN's. For other impurities r²SCAN's is typically off by a factor of 1.6, either way. Both missed our pass mark of 1.5. Defects nearly always lower the conductivity, so the tally of signs says little here."], "members": [{"member": "a charge of +3", "note": "It's at 2b (0.3333, 0.6667, 0.4381).", "r²SCAN": 5.65, "HSE06": 5.45, "PBEsol": 5.77}, {"member": "a charge of +1", "note": "It's rough in every method, for a reason that its own record gives. It's at 2b (0.3333, 0.6667, 0.4381).", "r²SCAN": 10.9, "HSE06": 10.2, "PBEsol": 10.1}], "agreement": {"all methods": {"on_each_member's_sign": {"agree": 2, "disagree": 0}, "on_each_pair's_order": {"agree": 1, "disagree": 0}}, "HSE06 against r²SCAN": {"on_each_member's_sign": {"agree": 2, "disagree": 0}, "on_each_pair's_order": {"agree": 1, "disagree": 0}, "mean_difference": -0.45, "mean_absolute_difference_as_percent_of_the_mean_size": 5.4, "mean_absolute_difference_in_changes_between_members_as_percent_of_their_mean_size": 9.5}, "PBEsol against r²SCAN": {"on_each_member's_sign": {"agree": 2, "disagree": 0}, "on_each_pair's_order": {"agree": 1, "disagree": 0}, "mean_difference": -0.34, "mean_absolute_difference_as_percent_of_the_mean_size": 5.6, "mean_absolute_difference_in_changes_between_members_as_percent_of_their_mean_size": 17.5}}}, {"quantity": "the fall in the conductivity, as a mean over directions, at 300 K with 1e20 defects per cm³, in per cent", "methods_and_checks": ["Each value is from VASP's force constants in that method, our T-matrix for one defect, and phono3py's Boltzmann equation, with our own sum over the three lowest branches. HSE06 and PBEsol take part of their force constants from r²SCAN, so the three aren't independent. Scattering by free carriers is left out, and for dopants that give them the measured added resistivity is typically four times r²SCAN's. For other impurities r²SCAN's is typically off by a factor of 1.6, either way. Both missed our pass mark of 1.5. Defects nearly always lower the conductivity, so the tally of signs says little here."], "members": [{"member": "a charge of +3", "note": "It's at 2b (0.3333, 0.6667, 0.4381).", "r²SCAN": 70.0, "HSE06": 71.2, "PBEsol": 70.5}, {"member": "a charge of +1", "note": "It's rough in every method, for a reason that its own record gives. It's at 2b (0.3333, 0.6667, 0.4381).", "r²SCAN": 81.8, "HSE06": 82.2, "PBEsol": 80.7}], "agreement": {"margin": 1.0, "all methods": {"on_each_member's_sign": {"agree": 2, "disagree": 0}, "on_each_pair's_order": {"agree": 1, "disagree": 0}}, "HSE06 against r²SCAN": {"on_each_member's_sign": {"agree": 2, "disagree": 0}, "on_each_pair's_order": {"agree": 1, "disagree": 0}, "mean_difference": 0.8, "mean_absolute_difference_as_percent_of_the_mean_size": 1.1, "mean_absolute_difference_in_changes_between_members_as_percent_of_their_mean_size": 6.8}, "PBEsol against r²SCAN": {"on_each_member's_sign": {"agree": 2, "disagree": 0}, "on_each_pair's_order": {"agree": 1, "disagree": 0}, "mean_difference": -0.3, "mean_absolute_difference_as_percent_of_the_mean_size": 1.1, "mean_absolute_difference_in_changes_between_members_as_percent_of_their_mean_size": 13.6}}}, {"quantity": "the guest's mean stiffness against being moved alone, as a change in per cent from that of the atom that it replaces", "methods_and_checks": ["Each value is from VASP's force constants in that method, our T-matrix for one defect, and phono3py's Boltzmann equation, with our own sum over the three lowest branches. HSE06 and PBEsol take part of their force constants from r²SCAN, so the three aren't independent. Scattering by free carriers is left out, and for dopants that give them the measured added resistivity is typically four times r²SCAN's. For other impurities r²SCAN's is typically off by a factor of 1.6, either way. Both missed our pass mark of 1.5."], "members": [{"member": "a charge of +3", "note": "It's at 2b (0.3333, 0.6667, 0.4381).", "r²SCAN": -34.0, "HSE06": -39.0, "PBEsol": -35.0}, {"member": "a charge of +1", "note": "It's rough in every method, for a reason that its own record gives. It's at 2b (0.3333, 0.6667, 0.4381).", "r²SCAN": -18.0, "HSE06": -21.0, "PBEsol": -22.0}], "agreement": {"margin": 2.0, "all methods": {"on_each_member's_sign": {"agree": 2, "disagree": 0}, "on_each_pair's_order": {"agree": 1, "disagree": 0}}, "HSE06 against r²SCAN": {"on_each_member's_sign": {"agree": 2, "disagree": 0}, "on_each_pair's_order": {"agree": 1, "disagree": 0}, "mean_difference": -4.0, "mean_absolute_difference_as_percent_of_the_mean_size": 15.4, "mean_absolute_difference_in_changes_between_members_as_percent_of_their_mean_size": 12.5}, "PBEsol against r²SCAN": {"on_each_member's_sign": {"agree": 2, "disagree": 0}, "on_each_pair's_order": {"agree": 1, "disagree": 0}, "mean_difference": -2.5, "mean_absolute_difference_as_percent_of_the_mean_size": 9.6, "mean_absolute_difference_in_changes_between_members_as_percent_of_their_mean_size": 18.8}}}]}